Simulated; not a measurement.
{"formula": "Tl2Pb3NpSe6", "space_group": "C2/m", "property": "altermagnetism and spin splitting", "method": {"name": "r²SCAN+rVV10", "program": "dft", "known_error": "Its classing of a given order agreed with a second analysis for all 137 antiferromagnets in our tests, so it is as sure as the calculated order and structure."}, "notes": ["These values belong to the calculated collinear order, which may well not be the real one, and another order would have others.", "The values leave out spin–orbit coupling.", "The remaining notes are on the crystal's structure and ground state.", "A partly filled 5f shell has several states in r²SCAN, and a calculation can end in one that is up to 0.1 eV per atom above the lowest, with another gap and another ranking of the magnetic orders.", "The moments on neptunium are the spins alone, without the orbital moment, which opposes the spin and is usually as large or larger. The real moments on neptunium, and their order, may be quite different, or they may vanish.", "r²SCAN puts the filled 5f levels of neptunium too high and the empty ones too low, so the real gap may be much wider than r²SCAN's. The ground state leaves out spin–orbit coupling, which may narrow or close its gap.", "r²SCAN+rVV10 can choose the wrong magnetic order, or give one to a crystal that really has none."], "structure": {"cell": {"a": 7.72, "b": 13.278, "c": 7.388, "beta": 110.09}, "sites": [["Tl", "4g", 0, 0.1692, 0], ["Pb", "2c", 0, 0, 0.5], ["Pb", "4h", 0, 0.3386, 0.5], ["Np", "2b", 0, 0.5, 0], ["Se", "4i", 0.2821, 0, 0.2535], ["Se", "8j", 0.2293, 0.3518, 0.2408]], "relaxed_in": "r²SCAN+rVV10", "starting_structure": "a calculated one from the Alexandria database"}, "values": {"is_altermagnet": false, "largest_spin_moment_within_a_sphere_μB": 3.12}, "ground_state": {"method": "r²SCAN+rVV10", "program": "dft", "energy_above_hull_meV_per_atom": 18, "magnetic_order": "antiferromagnetic"}, "notes_on_the_results": {"notes": ["In the calculated order, spins are opposed in all of the Np–Np pairs at 7.39 Å and in all at 7.68 Å. The real crystal's pattern can be another.", "It isn't an altermagnet, since a translation takes one spin's atoms to the other's, which makes the two spins' bands the same at every k-point. None of the orders that were searched is one."]}}